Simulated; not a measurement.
{"formula": "PbCuHgO4", "space_group": "Imma", "property": "Bader charges", "method": {"name": "r²SCAN+U (U = 3 eV on Cu), with Bader's analysis of the density", "program": "our DFT code", "known_error": "In our tests on over 100 crystals, our DFT code's and VASP's mean charges of an element differed by 0.01 e in the median, and by about 0.3 e at most, in perchlorates, where our DFT code's match a calculation with all the electrons."}, "notes": ["A Bader charge is not an oxidation state: in a salt it's usually smaller, and in an alloy it also counts how the atoms share the space.", "Our own script averages the atoms' charges, and gives any maximum of the density on a bond between two like atoms of a non-metal or metalloid to those atoms.", "Electrons between the atoms, as in an electride, count as an atom's unless the density has a maximum there.", "The values leave out spin–orbit coupling.", "The remaining notes are on the crystal's structure and ground state.", "r²SCAN+U can choose the wrong magnetic order, or give one to a crystal that really has none."], "caution": "The crystal's structure or ground state is in some doubt; see the notes after the results.", "structure": {"cell": {"a": 5.932, "b": 6.544, "c": 9.938}, "sites": [["Pb", "4a", 0, 0, 0], ["Cu", "4c", 0.25, 0.25, 0.25], ["Hg", "4e", 0, 0.25, 0.6716], ["O", "8h", 0, 0.0508, 0.2222], ["O", "8i", 0.2395, 0.25, 0.9945]], "relaxed_in": "r²SCAN+U (U = 3 eV on Cu)", "starting_structure": "a calculated one from the Alexandria database"}, "values": {"mean_charges_e": {"Pb": 2.09, "Cu": 1.22, "Hg": 1.01, "O": -1.08}, "mean_basin_volumes_Å3": {"Pb": 13.9, "Cu": 10.1, "Hg": 20.3, "O": 13.1}}, "ground_state": {"method": "r²SCAN+U", "program": "our DFT code", "energy_above_hull_meV_per_atom": 34, "magnetic_order": "antiferromagnetic"}, "notes_on_the_results": {"notes": ["The remaining notes are on the crystal's structure and ground state.", "The crystal comes out as a metal with its U, which suits insulators: a U favours moments, and an order of charges or orbitals that would open a gap can be missed."]}, "run_times": {"this_property": ["Our DFT code, r²SCAN+U single point with Bader charges (28 atoms, 288 k-points, spin-polarised): 7.3 min on 16 vCPUs (Intel Xeon)."]}}